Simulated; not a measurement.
{"formula": "AgInS2", "space_group": "I-42d", "property": "point defect", "of": {"defect": "S on In's site"}, "method": {"name": "r²SCAN supercell at one k-point, searched from several starting structures in PBEsol, corrected for its size, and set against HSE06's band edges, with the energies of the states that are stable or nearly so from a larger supercell of 96 atoms", "program": "VASP 6.6.1, with our DFT code for the band edges and the permittivity, and pydefect 0.10.1 for the correction", "known_error": "This sort of defect wasn't checked systematically, but donors' levels deeper than 0.1 eV were 0.4 eV from measured ones on average, and anion vacancies' 0.6 eV; formation energies were 0.5 eV off for Schottky and Frenkel pairs, nearly all in halides, and a like calculation of neutral oxygen vacancies was 0.8 eV off; those tests had no larger supercell."}, "notes": ["Charges from +3 to −1 were calculated, in a supercell of 48 atoms whose images lie 10.9 Å apart. There, at one mean-value k-point, away from Γ, VASP relaxed 14 defect structures with PBEsol, and then, with r²SCAN, the best at each charge that the defect held. A relaxation stops, often at its first step in the second functional, once it is predicted to gain under 4 meV more in the first or 8 meV in the second, and that gain is counted. One that runs out of steps may have up to 50 meV left. The size correction (after Kumagai and Oba) uses a static permittivity of 9.5 to 10.1 by axis.", "The remaining notes are on the crystal's structure and ground state.", "r²SCAN puts Cu's and Ag's filled d levels too high, so such a compound's gap is typically 0.6 to 1.1 eV too narrow, and can close."], "caution": "Some of these results are doubtful; see the notes after them.", "values": {"host_band_gap_eV": 1.47, "stable_charges": [1, 0, -1], "transition_levels": [{"charges": "+1/0", "above_valence_band_eV": 0.53, "below_conduction_band_eV": 0.94}, {"charges": "0/-1", "above_valence_band_eV": 0.91, "below_conduction_band_eV": 0.56}], "formation_energy_with_fermi_level_at_valence_band_top_eV": {"+2": 2.26, "+1": 1.78, "0": 2.31, "-1": 3.21}, "formation_energy_with_fermi_level_in_mid_gap_eV": 2.31, "growth_for_these_energies": {"favours_the_defect": "most", "chemical_potentials_from_elements_at_0_K_eV": {"S": 0.0, "In": -2.06}, "in_equilibrium_with": ["elemental S", "solid AgS₂ (structure by analogy)"]}, "opposite_growth": {"chemical_potentials_from_elements_at_0_K_eV": {"S": -0.69, "In": -0.93}, "in_equilibrium_with": ["elemental Ag", "solid AgIn₅S₈ from the Materials Project"], "adds_to_formation_energy_eV": 1.82}, "unpaired_electrons": {"+1": 0, "0": 1, "-1": 0}, "capture_of_a_carrier": {"charge_before": -1, "captures": "hole", "zero_phonon_line_eV": 0.91, "relaxation_energy_eV": 0.2, "mean_phonon_energy_meV": 23, "huang_rhys_factor": 8.6, "classical_barrier_to_nonradiative_capture_eV": 0.65, "emission_peak_if_radiative_eV": 0.71, "emission_width_at_300_K_eV": 0.24}}, "structure": {"cell": {"a": 5.897, "c": 11.328}, "sites": [["Ag", "4a", 0, 0, 0], ["In", "4b", 0, 0, 0.5], ["S", "8d", 0.2618, 0.25, 0.125]], "relaxed_in": "r²SCAN", "starting_structure": "a measured one from the Crystallography Open Database"}, "ground_state": {"method": "r²SCAN", "program": "our DFT code", "energy_above_hull_meV_per_atom": 0, "magnetic_order": "none"}, "notes_on_the_results": {"notes": ["Aligned by the mean electrostatic potential, HSE06's valence-band top lies 0.47 eV below r²SCAN's, and its conduction-band bottom 0.18 eV above r²SCAN's, whose gap is 0.81 eV with the supercell's settings. Unless it is said below, a deep level stays put while those edges move, so its depth changes by that edge's shift.", "With r²SCAN, VASP also relaxed the states that are stable or nearly so in a larger supercell, of 96 atoms whose images lie 13.7 Å apart, and corrected them likewise. That changed their energies by +0.01 eV at +1, +0.04 eV at 0 and +0.01 eV at −1. The results include those changes, while the structures, the relaxation that follows a capture and any other state's energy are the first cell's. Counting from the valence-band top, the first cell alone gave (+1/0) at 0.50 eV; (0/−1) at 0.93 eV.", "At a charge of +1, it has 3 S at 2.11 to 2.66 Å, where In had 4 S at 2.48 Å (of which 1 S is now 2.75 Å away). At a charge of 0, with one unpaired electron and 55% of the atoms' spin on two S, it has 2 S at 2.11 to 2.16 Å, where In had 4 S at 2.48 Å (of which 2 S are now 2.77 to 3.03 Å away), and lies 0.5 Å off the site. At a charge of −1, it has 3 S at 2.13 to 2.63 Å, where In had 4 S at 2.48 Å (of which 1 S is now 3.33 Å away), and lies 0.9 Å off the site.", "At a charge of −1 the defect can capture a hole from the valence-band top, which frees 0.91 eV. The atoms then move, by 5.3 amu^½ Å in mass-weighted distance, and give 0.20 eV to phonons, so the emission peaks at 0.71 eV. Of that relaxation, 0.08 eV is the correction for the cell's size, mostly for the ions' polarisation beyond it. The motion and its forces are only those within the cell. By the forces that set off that motion, the phonons' mean energy is 23 meV, and so the Huang–Rhys factor is 8.6. That makes the band 0.16 eV wide at half its height in the cold, and 0.24 eV at 300 K. The two states' parabolas cross 0.65 eV up, which is the classical barrier to capture without light. Any error in HSE06's gap passes into these energies. Stiff modes rule the phonons' mean energy, so the Huang–Rhys factor is a lower bound. In our tests in GaN, this method's emission peaks were 0.15 to 0.9 eV too low.", "At a charge of +2, where it isn't stable, the last carriers may be the band's own, which only so small a cell holds near the defect. Only the nearest neighbours are listed, so longer bonds may be left out."]}, "run_times": {"this_property": ["Our DFT code, r²SCAN single point (8 atoms, 75 k-points): 8 s on 4 vCPUs (Intel Xeon).", "Our DFT code, HSE06 single point with band energies (8 atoms, 75 k-points, bands at 2 k-points): 42 s on 16 vCPUs (AMD EPYC).", "Our DFT code, r²SCAN single point with band energies (8 atoms, 5×5×5 k-mesh, bands at 4 k-points): 10 s on 4 vCPUs (AMD EPYC).", "Our DFT code, r²SCAN DFPT Γ-point phonons, permittivity and Born charges with their ground state (8 atoms, 147 k-points, further k-points of its own for the field's response): 46 s on 16 vCPUs (Intel Xeon).", "pydefect, finite-size charge corrections, 17 runs: 1 to 3 s each on 4 vCPUs, summing to 34 s.", "Its runs, timed or not, include those on the perfect crystal, and any on an element, but not those behind its hull of competing phases."]}}